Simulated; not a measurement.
{"formula": "RbK2PdF5", "space_group": "P4/mbm", "property": "spin–orbit splittings at the band edges", "method": {"name": "r²SCAN with spin–orbit coupling", "program": "dft", "known_error": "In our tests on 11 semiconductors with no atom heavier than tellurium, r²SCAN's split-off energies were typically 5% under the measured ones (in Carrier and Wei, arXiv:cond-mat/0403409), while its gaps are usually too narrow, and its spin splittings have had only one test against measurement (Sakano et al., arXiv:1205.3005)."}, "notes": ["The bands, and so the gap, were made self-consistent with spin–orbit coupling, with no atom moved.", "The crystal has an inversion, which with time reversal keeps every level twofold, so no band's spins are split.", "Coordinates of k are in the reciprocal axes of the conventional cell.", "The remaining notes are on the crystal's structure and ground state.", "In our tests on compounds of Rh, Ir, Pd, Pt or Au with oxygen or a halogen, the gap in r²SCAN was typically 30 to 50% narrower than HSE06's, which may itself be too wide."], "structure": {"cell": {"a": 7.154, "c": 6.215}, "sites": [["Rb", "2a", 0, 0, 0], ["K", "4h", 0.1725, 0.6725, 0.5], ["Pd", "2d", 0, 0.5, 0], ["F", "2b", 0, 0, 0.5], ["F", "8k", 0.363, 0.863, 0.2224]], "relaxed_in": "r²SCAN", "starting_structure": "a calculated one from the Materials Project"}, "values": {"r²SCAN_gap_without_the_coupling_eV": 2.79, "r²SCAN_gap_with_the_coupling_eV": 2.68, "valence_top_at": "Z", "conduction_bottom_at": "near k = (0.33, 0.25, 0.5)", "valence_spin_splitting_meV": 0, "valence_spin_splitting_coefficient_α_eV_Å": 0, "conduction_spin_splitting_meV": 0, "conduction_spin_splitting_coefficient_α_eV_Å": 0}, "ground_state": {"method": "r²SCAN", "program": "dft", "energy_above_hull_meV_per_atom": 0, "magnetic_order": "none"}, "notes_on_the_results": {"notes": ["Without the coupling, neither edge is a threefold level that lies clear of the other bands, so no split-off energy is given."]}, "run_times": {"this_property": ["r²SCAN+SOC single point with band energies (18 atoms, 36 k-points, with a search for the band edges over many further k-points): 17 s on 16 vCPUs (AMD EPYC)."]}}